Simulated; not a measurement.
{"formula": "Cu2NiF5", "space_group": "Cmcm", "property": "a calculation that gave no result", "of": {"calculation": "a sum over the Fermi surface"}, "method": {"name": "a sum over the Fermi surface, for the crystal as relaxed in r²SCAN+U (U = 3 eV on Cu and 2.4 eV on Ni)", "program": "dft"}, "notes": ["The remaining notes are on the crystal's structure and ground state.", "r²SCAN+U can choose the wrong magnetic order, or give one to a crystal that really has none."], "caution": "The crystal's structure or ground state is in some doubt; see the notes after the results.", "structure": {"cell": {"a": 3.996, "b": 10.244, "c": 10.014}, "sites": [["Cu", "8f", 0, 0.1356, 0.0771], ["Ni", "4c", 0, 0.7955, 0.25], ["F", "4c", 0, 0.2526, 0.25], ["F", "8f", 0, 0.0721, 0.6114], ["F", "8f", 0, 0.3369, 0.5967]], "relaxed_in": "r²SCAN+U (U = 3 eV on Cu and 2.4 eV on Ni)", "starting_structure": "a calculated one from the Alexandria database"}, "ground_state": {"method": "r²SCAN+U", "program": "dft", "energy_above_hull_meV_per_atom": 130, "magnetic_order": "ferromagnetic", "kind_of_order_is_decided_in_this_method": false}, "notes_on_the_results": {"notes": ["The sums over the Fermi surface didn't settle. Its pockets are too small for the densest k-meshes that were used.", "The remaining notes are on the crystal's structure and ground state.", "The lowest calculated mixture of competing phases rests on the fitted energy of Cu, with which that metal's compounds are usually off by 0.1 eV for each of its atoms, and seldom by over 0.3. Alloys and other metal-rich compounds of Cu are left out in r²SCAN+U, and one of them might lower the mixture.", "The magnetic order is undecided, since the lowest states are too close to rank with confidence.", "The crystal comes out as a metal with its U, which suits insulators: a U favours moments, and an order of charges or orbitals that would open a gap can be missed."]}, "run_times": {"this_calculation": ["r²SCAN+U single point with band energies, 37 runs (16 atoms, 450 k-points, spin-polarised): from 38 s to 74 s (both of those: bands at 420 k-points) on 16 vCPUs (AMD EPYC), summing to 32 min.", "BoltzTraP2, band interpolation and Boltzmann transport, 4 runs (16 atoms, 4 bands): from 3 s (78 irreducible k-points) to 10 s (1,215 irreducible k-points) on 4 vCPUs (AMD EPYC), summing to 20 s.", "BoltzTraP2, band interpolation and Boltzmann transport, 2 runs (16 atoms, 4 bands): 39 s (3,400 irreducible k-points) and 4.6 min (9,248 irreducible k-points) on 32 vCPUs.", "Together these used 11 vCPU-hours."]}}